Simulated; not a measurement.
{"reaction": "InMe → In + Me", "what": "Loss of Me from methylindium as a radical, in the gas", "ligands": {"Me": "methyl"}, "about": "Each species is calculated as one uncharged molecule in vacuum, in its lowest form found, whatever its form in a real solid, liquid or vapour. Molecules are chosen to fill series, and some have never been made.", "series": ["Loss of Me from MMe as a radical, in the gas", "Loss of X from InX as a radical, in the gas", "Loss of Me from InMeₙ as a radical, in the gas"], "method": {"program": "Our DFT code, in Gaussian basis sets, with all electrons and scalar relativity (X2C).", "structures": "Shapes, conformers and spins were searched with the learned potential OrbMol-v2. The lowest few of each spin were then relaxed in PBE0-D3(BJ), which also gave the harmonic vibrations. That used x2c-TZVPPall on C and H, and the energies' basis on other atoms.", "energies": "Single points on those structures, each with a search for lower electronic states, in x2c-TZVPPall (quadruple zeta from K on) with added diffuse functions, and with no counterpoise correction. Open shells are unrestricted, and so is a singlet where that lowers it. Each species has the spin that is lowest in ωB97M-V, which is the main method. ωB97M(2) is a double hybrid.", "CCSD(T)": "On restricted Hartree–Fock orbitals, in x2c-TZVPPall, plus MP2's change on going to x2c-QZVPPall with added diffuse functions. Hf to Hg instead have cc-pwCVTZ-PP and cc-pwCVQZ-PP, with core potentials. The valence is correlated, with any shells just under it, and the rest is frozen. It isn't extrapolated to a complete basis.", "ωB97M-V in PySCF": "A repeat in a second code, PySCF, on the same structures, in def2-TZVPPD, which has core potentials beyond Kr and otherwise no relativity.", "thermal_terms": "An ideal gas at 1 bar, of rigid rotors with PBE0-D3(BJ)'s unscaled harmonic vibrations. The entropy of modes under about 100 cm⁻¹ is damped by Grimme's formula. Only one conformer counts, so entropies and free energies of floppy molecules are rough. All the methods share these terms, and the spin–orbit shift.", "charges_and_bond_orders": "Intrinsic charges and spin populations come from our DFT code's own form of intrinsic atomic orbitals, and bond orders are Wiberg–Mayer indices in similar orbitals.", "spin_orbit_coupling": "Only degenerate radicals' first-order lowering is counted, from their PBE0 orbitals, or for a free atom from our DFT code's built-in PBE atom."}, "check_against_measurements": "This reaction counts as unchecked, as the check had too few cases like it. On 36 measured main-group bond enthalpies (nearly all to H, halogens or alkyls, and none of them to Ga or In), ωB97M-V is off by a mean of 10 kJ/mol (3.1%), and passes the marks that were set beforehand.", "check_of_the_search": "Of 139 random reactions that were searched again, with 2.5 times the effort and other random starts, 0 of 263 species and 2 of 32 saddles came out over 4 kJ/mol lower. The largest fall in a barrier was 41 kJ/mol (13%). The reaction enthalpies moved by a mean of 0.1 kJ/mol (0.04%). That leaves out 1 whose repeat hadn't ended.", "doubts": ["In has a degenerate ground state, whose spin–orbit lowering (about 19 kJ/mol to first order) is treated only roughly, and may be missed in part or wholly. Every method shares that error."], "products_less_reactants": {"enthalpy_at_298_K_kJ_per_mol": {"ωB97M-V": 217.8, "PBE0-D3(BJ)": 211.2, "r²SCAN-D4": 199.5, "ωB97M(2)": 218.6, "CCSD(T)": 213.7, "ωB97M-V in PySCF": 217.2}, "agreement": "The 6 values agree on its sign. They span 19 kJ/mol, or 9% of ωB97M-V's.", "its_parts_kJ_per_mol": {"ωB97M-V electronic energy": 241.2, "spin–orbit shift": -18.9, "PBE0-D3(BJ) zero-point energy": -9.3, "heating to 298 K": 4.7}, "PBE0-D3(BJ)_entropy_at_298_K_J_per_mol_K": 109, "ωB97M-V_Gibbs_energy_at_1_bar_kJ_per_mol": {"298 K": 185, "500 K": 163, "700 K": 140}, "D3(BJ)_dispersion's_part_of_PBE0's_value_kJ_per_mol": 4.8}, "the_broken_bond_in_PBE0-D3(BJ)": {"ligand": "Me", "distances_Å": {"In–C": 2.235}, "bond_order": 0.88, "relaxed_force_constant_N_per_m": 143, "ligand's_intrinsic_charge_e": -0.41, "ligand's_Bader_charge_e": -0.51, "electronic_energy_to_part_the_unrelaxed_fragments_kJ_per_mol": 271, "their_relaxation_afterwards_kJ_per_mol": {"the rest": 0, "the ligand": -37}}, "ceilings_on_the_rate": {"method": "A rough ceiling, as no path was searched: the equilibrium constant, times the rate at which the two products would rejoin if every collision of hard spheres 5 Å across did so, and at most kT/h. A barrier to rejoining, a change of spin or the need to line up makes the real rate lower, perhaps by powers of ten. It's the forward rate alone, in the high-pressure limit, so a small molecule at a reactor's pressure can be far slower, and a surface far faster. The rates aren't checked against measurements, and an error of 10 kJ/mol changes one 8-fold at 300 °C. The methods share their entropies, whose error can be tenfold too, and isn't in the spread.", "200 °C": {"log10_of_the_rate_per_s": {"ωB97M-V": -8.3, "PBE0-D3(BJ)": -7.6, "r²SCAN-D4": -6.3, "ωB97M(2)": -8.4, "CCSD(T)": -7.8}, "spread_across_methods_in_powers_of_ten": 2.1, "in_ωB97M-V": {"set_by": "the products' parting", "ΔH_kJ_per_mol": 219, "log10_of_the_prefactor_of_exp(−ΔH/RT)_per_s": 15.9}}, "300 °C": {"log10_of_the_rate_per_s": {"ωB97M-V": -4.1, "PBE0-D3(BJ)": -3.5, "r²SCAN-D4": -2.4, "ωB97M(2)": -4.2, "CCSD(T)": -3.7}, "spread_across_methods_in_powers_of_ten": 1.7, "in_ωB97M-V": {"set_by": "the products' parting", "ΔH_kJ_per_mol": 219, "log10_of_the_prefactor_of_exp(−ΔH/RT)_per_s": 15.9}}, "400 °C": {"log10_of_the_rate_per_s": {"ωB97M-V": -1.2, "PBE0-D3(BJ)": -0.7, "r²SCAN-D4": 0.2, "ωB97M(2)": -1.2, "CCSD(T)": -0.9}, "spread_across_methods_in_powers_of_ten": 1.5, "in_ωB97M-V": {"set_by": "the products' parting", "ΔH_kJ_per_mol": 219, "log10_of_the_prefactor_of_exp(−ΔH/RT)_per_s": 15.9}}}, "species": [{"species": "InMe", "name": "methylindium", "formula": "CH3In", "spin": "singlet", "spins_tried": ["singlet", "triplet"], "starts_relaxed": {"by the learned potential": 22, "by DFT, until clearly higher": 6}, "in_PBE0-D3(BJ)": {"bonds_to_the_centre": [{"ligand": "Me", "count": 1, "distances_Å": {"In–C": 2.235}, "bond_order": 0.88, "relaxed_force_constant_N_per_m": 143, "ligand's_intrinsic_charge_e": -0.41}], "centre's_charge_e": {"intrinsic": 0.41, "Bader": 0.51}, "dipole_moment_D": 0.14, "highest_filled_level_eV": -5.41, "orbital_gap_eV": 3.95, "zero_point_energy_kJ_per_mol": 87.4, "entropy_at_298_K_J_per_mol_K": 259, "strongest_harmonic_infrared_bands_[cm⁻¹,km/mol]": [[432, 78], [1144, 7], [1430, 19], [3010, 31], [3101, 51]], "atoms_Å": "In 0.000 0.000 0.000; C 1.268 -0.954 -1.574; H 0.942 -0.659 -2.577; H 2.318 -0.664 -1.466; H 1.216 -2.047 -1.515"}}, {"species": "In", "name": "indium atom", "formula": "In", "spin": "doublet", "⟨S²⟩_in_ωB97M-V": 0.753, "spins_tried": ["doublet", "quartet"], "in_PBE0-D3(BJ)": {"centre's_intrinsic_spin_population": 1.0, "dipole_moment_D": 0.0, "highest_filled_level_eV": -3.6, "orbital_gap_eV": 1.68, "zero_point_energy_kJ_per_mol": 0.0, "entropy_at_298_K_J_per_mol_K": 174, "atoms_Å": "In 0.000 0.000 0.000"}}, {"species": "Me", "name": "methyl radical", "formula": "CH3", "smiles": "[CH3]", "spin": "doublet", "⟨S²⟩_in_ωB97M-V": 0.753}], "run_times": ["search over shapes, conformers and spins, with the learned potential OrbMol-v2, 2 runs (4 to 5 atoms): 14 to 17 s each on 4 vCPUs (AMD EPYC).", "PBE0-D3(BJ) relaxations and vibrations, in our DFT code, 3 runs (1 to 5 atoms): 14 to 133 s each on 4 vCPUs (AMD EPYC, Intel Xeon).", "single points in four functionals, with PBE0's charges and bond orders, in our DFT code, 3 runs (1 to 5 atoms): 15 to 56 s each on 4 vCPUs (AMD EPYC).", "PBE0 single points without and with spin–orbit coupling, in our DFT code, 3 runs (1 to 5 atoms): 3 to 10 s each on 4 vCPUs (AMD EPYC).", "CCSD(T) in a triple-zeta basis, and MP2 in a quadruple-zeta one, in our DFT code (5 atoms): 11 s on 8 vCPUs (AMD EPYC).", "CCSD(T) in a triple-zeta basis, and MP2 in a quadruple-zeta one, in our DFT code, 2 runs (1 to 4 atoms): 4 to 14 s each on 4 vCPUs (AMD EPYC).", "PBE0-D3(BJ) single points of the two unrelaxed fragments, in our DFT code (1 atoms): 7 s on 4 vCPUs (AMD EPYC)."]}